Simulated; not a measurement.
{"formula": "Ta2RuPtSn2", "space_group": "I-42d", "property": "band gap", "method": {"name": "HSE06, without phonons or spin–orbit coupling, but for the values that name the coupling", "program": "dft"}, "notes": ["The change that spin–orbit coupling makes to the gap is from HSE06 made self-consistent with it.", "Coordinates of k are in the reciprocal axes of the conventional cell."], "values": {"band_gap_eV": 1.46, "gap_type": "indirect", "valence_top_at": "zone-boundary point k = (0.5, 0.5, 0)", "conduction_bottom_at": "zone-boundary point k = (0, 0, 1)", "least_direct_gap_eV": 1.56, "least_direct_gap_at": "Γ", "band_gap_with_spin_orbit_eV": 1.39, "least_direct_gap_with_spin_orbit_eV": 1.5}, "structure": {"cell": {"a": 6.205, "c": 12.374}, "sites": [["Ta", "8d", 0.2424, 0.25, 0.125], ["Ru", "4a", 0, 0, 0], ["Pt", "4b", 0, 0, 0.5], ["Sn", "8d", 0.7547, 0.25, 0.125]], "relaxed_in": "r²SCAN", "starting_structure": "a calculated one from the Open Quantum Materials Database"}, "ground_state": {"method": "r²SCAN", "program": "dft", "energy_above_hull_meV_per_atom": 0, "band_gap_eV": 1.05, "band_gap_with_spin_orbit_eV": 1.0, "magnetic_order": "none"}, "notes_on_the_results": {"on_the_method": {"known_error": "In our tests on 13 compounds of Ru, Rh or Os without moments, to which it gave under 2.3 eV, HSE06's gap was always wider than the measured one, by 0.35 eV on average."}}, "run_times": {"this_property": ["HSE06 single point with band energies (12 atoms, 75 k-points, bands at 5 k-points): 60 s on 16 vCPUs (AMD EPYC).", "HSE06 single point (12 atoms, 16 k-points): 17 s on 16 vCPUs (AMD EPYC).", "HSE06+SOC single point (12 atoms, 16 k-points): 2.0 min on 16 vCPUs (Intel Xeon).", "Together these used 53 vCPU-minutes."]}}